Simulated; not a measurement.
{"formula": "YBiFe6(BO3)8", "space_group": "P2", "property": "magnetic ground state among collinear orders", "method": {"name": "r²SCAN+U (U = 2.5 eV on Fe)", "program": "dft", "known_error": "On oxides and halides with a U in our tests, it told rightly whether a magnet has a net moment or is an antiferromagnet in 158 of 184, missed measured ordered moments by 0.3 μB on average, and gave an order to 10 of 11 that really have none. Its competing phases and elements may have used any of our builds. Put on one zero, their energies agreed within 0.13 meV per atom in nine of ten, but about one magnetic run in fifty ended in another state."}, "notes": ["The moments are spins alone, and a site's is that within a sphere whose radius is about 0.4 of its atom's shortest bond.", "A label such as Fe1 counts that element's sites, in the structure's order.", "The values with spin–orbit coupling rest on a further run, with no atom moved and the spins started along c. All the others leave it out.", "In our tests on oxides, the gap in r²SCAN with a U missed measured ones by 0.5 eV on average, and was about as often too wide as too narrow."], "caution": "Some of these results are doubtful; see the notes after them.", "values": {"magnetic_order": "antiferromagnetic", "kind_of_order_is_decided_in_this_method": true, "net_moment_μB_per_formula_unit": 0.0, "site_moments_μB": {"Fe1": [4.03, -4.03], "Fe2": [4.04, -4.04], "Fe3": [4.03, -4.03], "Fe4": [4.03, -4.03], "O5": [0.06, -0.06], "O6": [0.07, -0.07], "O9": [0.06, -0.06], "O10": [0.07, -0.07], "O13": [0.06, -0.06], "O14": [0.07, -0.07]}, "with_spin_orbit": {"sizes_of_spin_moments_μB": {"Fe": 4.03}}, "without_it_on_the_same_k_points": {"sizes_of_spin_moments_μB": {"Fe": 4.03}}, "list_of_orders": [{"order": "the ground state's order (spins opposed in all of the Fe4–Fe4 pairs at 3.17 Å, all of the Fe1–Fe3 pairs at 3.18 Å, all of the Fe2–Fe4 pairs at 3.19 Å, all of the Fe1–Fe4 pairs at 4.40 Å and all of the Fe2–Fe3 pairs at 4.40 Å)", "energy_meV_per_magnetic_atom": -20}, {"order": "spins opposed in all of the Fe4–Fe4 pairs at 3.17 Å, all of the Fe1–Fe3 pairs at 3.18 Å, all of the Fe2–Fe4 pairs at 3.19 Å, none of the Fe1–Fe4 pairs at 4.40 Å and all of the Fe2–Fe3 pairs at 4.40 Å", "energy_meV_per_magnetic_atom": -19.5}, {"order": "spins opposed in all of the Fe4–Fe4 pairs at 3.17 Å, all of the Fe1–Fe3 pairs at 3.18 Å, all of the Fe2–Fe4 pairs at 3.19 Å, all of the Fe1–Fe4 pairs at 4.40 Å and none of the Fe2–Fe3 pairs at 4.40 Å", "energy_meV_per_magnetic_atom": -19.2}, {"order": "parallel spins", "energy_meV_per_magnetic_atom": 0}]}, "structure": {"cell": {"a": 6.086, "b": 9.588, "c": 7.5, "beta": 112.95}, "sites": [["Y", "1a", 0, 0.0017, 0], ["Bi", "1b", 0, 0.5003, 0.5], ["Fe", "1a", 0, 0.4521, 0], ["Fe", "1b", 0, 0.9517, 0.5], ["Fe", "2e", 0.4491, 0.2744, 0.2734], ["Fe", "2e", 0.4528, 0.7767, 0.7756], ["B", "1c", 0.5, 0.0519, 0], ["B", "1c", 0.5, 0.5008, 0], ["B", "1d", 0.5, 0.0012, 0.5], ["B", "1d", 0.5, 0.5516, 0.5], ["B", "2e", 0.0513, 0.7284, 0.2234], ["B", "2e", 0.0503, 0.2226, 0.726], ["O", "1c", 0.5, 0.6446, 0], ["O", "1c", 0.5, 0.9086, 0], ["O", "1d", 0.5, 0.1448, 0.5], ["O", "1d", 0.5, 0.4088, 0.5], ["O", "2e", 0.0239, 0.0803, 0.7142], ["O", "2e", 0.0345, 0.5856, 0.2091], ["O", "2e", 0.0914, 0.2971, 0.2038], ["O", "2e", 0.0931, 0.7971, 0.7037], ["O", "2e", 0.204, 0.8066, 0.1692], ["O", "2e", 0.2091, 0.2949, 0.6723], ["O", "2e", 0.3558, 0.4287, 0.0711], ["O", "2e", 0.3569, 0.9297, 0.5727], ["O", "2e", 0.3659, 0.1176, 0.0858], ["O", "2e", 0.3745, 0.6201, 0.5908]], "relaxed_in": "r²SCAN+U (U = 2.5 eV on Fe)", "starting_structure": "a calculated one from the Materials Project"}, "ground_state": {"method": "r²SCAN+U", "program": "dft", "energy_above_hull_meV_per_atom": 15}, "notes_on_the_results": {"notes": ["By their coarse meshes of k-points, the list's energies can be several meV off.", "Spins are opposed in all of the Fe4–Fe4 pairs at 3.19 Å and in all of the Fe1–Fe3 pairs at 3.19 Å. The spins form alternating (102) layers, 2.5 Å apart.", "This is the lowest state found from 46 collinear starts. The list's distances and energies, per Fe, are from rougher runs with fewer k-points, on the structure relaxed from parallel spins. With the two compared states relaxed and with the full k-points, this state lies 21 meV per Fe below parallel spins. The list leaves out further states, from −18.3 up."]}}